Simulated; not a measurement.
{"formula": "RhPt3Bi4", "space_group": "P2/m", "property": "optical response and colour of a metal", "method": {"name": "r²SCAN", "program": "dft", "known_error": "In our tests on 21 metals, its reflectance near 633 nm missed the measured one by 4 percentage points in the median, but by 19 to 28 in copper, TiN and AuAl₂, and in an earlier test by 38 in VN."}, "notes": ["The spectrum is that of independent particles, without local fields or spin–orbit coupling. The free electrons' damping isn't calculated, but taken as 0.1 eV. The transitions between bands are smeared by 0.1 eV, and their lifetimes, which would smooth peaks and dips, are left out.", "A reflectance is a flat surface's at normal incidence, and the colour is that of its mirror reflection in daylight. They and ε are means over polarisations. The film is free-standing and has that mean ε, and the sunlight is AM1.5G. The sphere is far smaller than the wavelength, and a value for a range is a mean over photon energy.", "The lowest plasmon is taken as the first energy at which ε₁ rises through zero with an ε₂ under 2, or under 5 if that zero is sharp. The strongest peak of energy loss can lie far higher. Over 8 eV ε₁ often grazes zero, so the plasmon can be many eV wide, and another zero could have counted. Its energy hasn't been tested against measurement."], "structure": {"cell": {"a": 5.578, "b": 4.309, "c": 7.497, "beta": 90.14}, "sites": [["Rh", "1a", 0, 0, 0], ["Pt", "1d", 0.5, 0, 0], ["Pt", "1f", 0, 0.5, 0.5], ["Pt", "1h", 0.5, 0.5, 0.5], ["Bi", "2m", 0.2475, 0, 0.3279], ["Bi", "2n", 0.2433, 0.5, 0.8377]], "relaxed_in": "r²SCAN", "starting_structure": "a guess, made by putting other elements into another crystal's structure, and relaxing or resizing it with learned potentials"}, "values": {"unscreened_plasma_energy_of_free_electrons_eV": 6.18, "least_unscreened_plasma_energy_over_polarisations_eV": 5.67, "polarisation_of_plasmon_and_onset": "in the direction in which the crystal conducts best", "lowest_plasmon_eV": 13.57, "interband_onset_eV": null, "reflectance_percent": {"450 nm": 58, "550 nm": 65, "633 nm": 70, "650 nm": 71}, "permittivity_at_633_nm": {"ε1": -14, "ε2": 19}, "interband_ε2": {"0.5 eV": 52, "0.75 eV": 53, "1 eV": 48, "1.25 eV": 38, "1.5 eV": 33, "2 eV": 18, "3 eV": 12, "5 eV": 7.1}, "plasmonic_quality_−ε1/ε2_at_633_nm": 0.76, "colour_CIELAB": {"L*": 85, "a*": 1, "b*": 7, "C*": 7}, "sunlight_absorbed_by_an_opaque_piece_percent": 30, "daylight_through_a_10_nm_film_percent": 24, "width_of_hyperbolic_range_eV": 0.0, "absorption_of_a_small_sphere_in_water_um2_per_um3": {"400 to 700 nm": 17, "700 to 1350 nm": 3.3}, "mean_interband_ε2_from_800_to_2500_nm": 45}, "ground_state": {"method": "r²SCAN", "program": "dft", "energy_above_hull_meV_per_atom": 5, "magnetic_order": "none"}, "notes_on_the_results": {"notes": ["The free electrons' plasma energy is 6.18 eV (6.6 along b, 6.2 along c and 5.7 along a). The plasmon is given for light polarised in the direction in which the crystal conducts best. With the transitions between bands, the lowest plasmon lies at 13.57 eV, where that polarisation's ε₁ rises through zero and ε₂, with the free electrons' part, is 1.5.", "For light polarised in the direction in which the crystal conducts best, the ε₂ of the transitions between bands is already over 1 at 0.3 eV, the lowest energy that is looked at, so no onset is given. A clear window, in which it stays under 1 just above the plasmon, is looked for only where the plasmon lies under 5 eV.", "The absorption of a small sphere of it in water has no strong, clear peak between 0.5 and 5 eV, but rises to 73 μm² per μm³ by 5 eV. The sphere's plasmon needs ε₁ near −3.5 and a small ε₂."]}, "run_times": {"this_property": ["r²SCAN single point with independent-particle optics (8 atoms, 320 k-points, 80-point k-mesh for the optics, 140 bands, k·p interpolation between the k-points): 1.8 min on 4 vCPUs (AMD EPYC)."]}}